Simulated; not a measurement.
{"series": "Responses to fields and strains: ZrO2 with 4 X on cation sites, in a cell of 32 formula units, as a (001) film at 0% strain", "what_changes": "the element X", "about": "These values are gathered from the members' own records, and the series may have further members that aren't given here. A pair of members is compared in the methods that have both. The methods disagree on it if two put it in opposite orders, each by more than any stated margin, and it's otherwise too close to tell if one is within that margin. Signs are counted likewise. A percentage is null where the mean size is within the margin. Agreement between methods doesn't show that they're right.", "quantities": [{"quantity": "the polar phase's static permittivity normal to the film", "methods_and_checks": ["DFT, for one domain at 0 K, from structures that the learned potential PET-MAD proposed. Each functional has its own relaxations. Against measurements, the static permittivity of stress-free cells in r²SCAN+rVV10 had errors of −31 to +145% (8 values) in HfO2 and its alloys and −11 to +27% (6 values) in ZrO2 and its alloys."], "members": [{"member": "Ce", "r²SCAN+rVV10": 31.6, "r²SCAN": 32.5, "PBEsol": 32.8, "LDA": 31.3}, {"member": "Ti", "r²SCAN+rVV10": 36.3, "r²SCAN": 37.7, "PBEsol": 35.9, "LDA": 30.2}], "agreement": {"margin": 0.3, "all methods": {"on_each_member's_sign": {"agree": 2, "disagree": 0}, "on_each_pair's_order": {"agree": 0, "disagree": 1}}, "r²SCAN against r²SCAN+rVV10": {"on_each_member's_sign": {"agree": 2, "disagree": 0}, "on_each_pair's_order": {"agree": 1, "disagree": 0}, "mean_difference": 1.15, "mean_absolute_difference_as_percent_of_the_mean_size": 3.4, "mean_absolute_difference_in_changes_between_members_as_percent_of_their_mean_size": 10.6}, "PBEsol against r²SCAN+rVV10": {"on_each_member's_sign": {"agree": 2, "disagree": 0}, "on_each_pair's_order": {"agree": 1, "disagree": 0}, "mean_difference": 0.4, "mean_absolute_difference_as_percent_of_the_mean_size": 2.4, "mean_absolute_difference_in_changes_between_members_as_percent_of_their_mean_size": 34.0}, "LDA against r²SCAN+rVV10": {"on_each_member's_sign": {"agree": 2, "disagree": 0}, "on_each_pair's_order": {"agree": 0, "disagree": 1}, "mean_difference": -3.2, "mean_absolute_difference_as_percent_of_the_mean_size": 9.4, "mean_absolute_difference_in_changes_between_members_as_percent_of_their_mean_size": 123.4}}}, {"quantity": "the polar phase's e33, in C/m²", "methods_and_checks": ["DFT, for one domain at 0 K, from structures that the learned potential PET-MAD proposed. Each functional has its own relaxations. Signs are for an axis along the polarisation, as counted from the fluorite structure. This quantity wasn't checked against measurements in HfO2 or ZrO2."], "members": [{"member": "Ce", "r²SCAN+rVV10": -1.82, "r²SCAN": -1.58, "PBEsol": -1.65, "LDA": -1.87}, {"member": "Ti", "r²SCAN+rVV10": -2.87, "r²SCAN": -2.3, "PBEsol": -2.56, "LDA": -2.22}], "agreement": {"margin": 0.015, "all methods": {"on_each_member's_sign": {"agree": 2, "disagree": 0}, "on_each_pair's_order": {"agree": 1, "disagree": 0}}, "r²SCAN against r²SCAN+rVV10": {"on_each_member's_sign": {"agree": 2, "disagree": 0}, "on_each_pair's_order": {"agree": 1, "disagree": 0}, "mean_difference": 0.405, "mean_absolute_difference_as_percent_of_the_mean_size": 17.3, "mean_absolute_difference_in_changes_between_members_as_percent_of_their_mean_size": 31.4}, "PBEsol against r²SCAN+rVV10": {"on_each_member's_sign": {"agree": 2, "disagree": 0}, "on_each_pair's_order": {"agree": 1, "disagree": 0}, "mean_difference": 0.24, "mean_absolute_difference_as_percent_of_the_mean_size": 10.2, "mean_absolute_difference_in_changes_between_members_as_percent_of_their_mean_size": 13.3}, "LDA against r²SCAN+rVV10": {"on_each_member's_sign": {"agree": 2, "disagree": 0}, "on_each_pair's_order": {"agree": 1, "disagree": 0}, "mean_difference": 0.3, "mean_absolute_difference_as_percent_of_the_mean_size": 14.9, "mean_absolute_difference_in_changes_between_members_as_percent_of_their_mean_size": 66.7}}}, {"quantity": "the polar phase's d33 with its plane clamped, in pm/V", "methods_and_checks": ["DFT, for one domain at 0 K, from structures that the learned potential PET-MAD proposed. Each functional has its own relaxations. Signs are for an axis along the polarisation, as counted from the fluorite structure. This quantity wasn't checked against measurements in HfO2 or ZrO2."], "members": [{"member": "Ce", "r²SCAN+rVV10": -5.0, "r²SCAN": -4.27, "PBEsol": -4.63, "LDA": -5.02}, {"member": "Ti", "r²SCAN+rVV10": -8.81, "r²SCAN": -6.45, "PBEsol": -8.09, "LDA": -6.28}], "agreement": {"margin": 0.05, "all methods": {"on_each_member's_sign": {"agree": 2, "disagree": 0}, "on_each_pair's_order": {"agree": 1, "disagree": 0}}, "r²SCAN against r²SCAN+rVV10": {"on_each_member's_sign": {"agree": 2, "disagree": 0}, "on_each_pair's_order": {"agree": 1, "disagree": 0}, "mean_difference": 1.55, "mean_absolute_difference_as_percent_of_the_mean_size": 22.4, "mean_absolute_difference_in_changes_between_members_as_percent_of_their_mean_size": 42.8}, "PBEsol against r²SCAN+rVV10": {"on_each_member's_sign": {"agree": 2, "disagree": 0}, "on_each_pair's_order": {"agree": 1, "disagree": 0}, "mean_difference": 0.545, "mean_absolute_difference_as_percent_of_the_mean_size": 7.9, "mean_absolute_difference_in_changes_between_members_as_percent_of_their_mean_size": 9.2}, "LDA against r²SCAN+rVV10": {"on_each_member's_sign": {"agree": 2, "disagree": 0}, "on_each_pair's_order": {"agree": 1, "disagree": 0}, "mean_difference": 1.26, "mean_absolute_difference_as_percent_of_the_mean_size": 18.5, "mean_absolute_difference_in_changes_between_members_as_percent_of_their_mean_size": 66.9}}}, {"quantity": "the tetragonal phase's static permittivity normal to the film, with its fourfold axis in the film's plane", "methods_and_checks": ["DFT, for one domain at 0 K, from structures that the learned potential PET-MAD proposed. Each functional has its own relaxations. Against measurements, the static permittivity of stress-free cells in r²SCAN+rVV10 had errors of −31 to +145% (8 values) in HfO2 and its alloys and −11 to +27% (6 values) in ZrO2 and its alloys."], "members": [{"member": "Ce", "r²SCAN+rVV10": 65.3, "r²SCAN": 78.1, "PBEsol": 70.0, "LDA": 52.6}, {"member": "Ti", "note": "In r²SCAN+rVV10, r²SCAN and PBEsol the tetragonal cell has distorted with the cell's own period, and only 54 to 79% of the Hf and Zr that could have eight bonds keep them. That can halve its permittivity. The tetragonal phase's ions don't respond linearly to fields of ±1 MV/cm in r²SCAN+rVV10, so its linear values may hold only for much smaller ones.", "r²SCAN+rVV10": 65.8, "r²SCAN": 58.4, "PBEsol": 55.3, "LDA": 70.1}], "agreement": {"margin": 0.6, "all methods": {"on_each_member's_sign": {"agree": 2, "disagree": 0}, "on_each_pair's_order": {"agree": 0, "disagree": 1}}, "r²SCAN against r²SCAN+rVV10": {"on_each_member's_sign": {"agree": 2, "disagree": 0}, "on_each_pair's_order": {"agree": 0, "disagree": 0, "too_close_to_tell": 1}, "mean_difference": 2.7, "mean_absolute_difference_as_percent_of_the_mean_size": 15.4, "mean_absolute_difference_in_changes_between_members_as_percent_of_their_mean_size": null}, "PBEsol against r²SCAN+rVV10": {"on_each_member's_sign": {"agree": 2, "disagree": 0}, "on_each_pair's_order": {"agree": 0, "disagree": 0, "too_close_to_tell": 1}, "mean_difference": -2.9, "mean_absolute_difference_as_percent_of_the_mean_size": 11.6, "mean_absolute_difference_in_changes_between_members_as_percent_of_their_mean_size": null}, "LDA against r²SCAN+rVV10": {"on_each_member's_sign": {"agree": 2, "disagree": 0}, "on_each_pair's_order": {"agree": 0, "disagree": 0, "too_close_to_tell": 1}, "mean_difference": -4.2, "mean_absolute_difference_as_percent_of_the_mean_size": 13.0, "mean_absolute_difference_in_changes_between_members_as_percent_of_their_mean_size": null}}}, {"quantity": "the monoclinic phase's static permittivity normal to the film, with its long axis (when stress-free) along the film's normal and its twofold axis in the film's plane", "methods_and_checks": ["DFT, for one domain at 0 K, from structures that the learned potential PET-MAD proposed. Each functional has its own relaxations. Against measurements, the static permittivity of stress-free cells in r²SCAN+rVV10 had errors of −31 to +145% (8 values) in HfO2 and its alloys and −11 to +27% (6 values) in ZrO2 and its alloys."], "members": [{"member": "Ce", "r²SCAN+rVV10": 18.4, "r²SCAN": 18.7, "PBEsol": 18.9, "LDA": 17.8}, {"member": "Ti", "r²SCAN+rVV10": 17.9, "r²SCAN": 18.3, "PBEsol": 18.3, "LDA": 17.2}], "agreement": {"margin": 0.2, "all methods": {"on_each_member's_sign": {"agree": 2, "disagree": 0}, "on_each_pair's_order": {"agree": 1, "disagree": 0}}, "r²SCAN against r²SCAN+rVV10": {"on_each_member's_sign": {"agree": 2, "disagree": 0}, "on_each_pair's_order": {"agree": 1, "disagree": 0}, "mean_difference": 0.35, "mean_absolute_difference_as_percent_of_the_mean_size": 1.9, "mean_absolute_difference_in_changes_between_members_as_percent_of_their_mean_size": 20.0}, "PBEsol against r²SCAN+rVV10": {"on_each_member's_sign": {"agree": 2, "disagree": 0}, "on_each_pair's_order": {"agree": 1, "disagree": 0}, "mean_difference": 0.45, "mean_absolute_difference_as_percent_of_the_mean_size": 2.5, "mean_absolute_difference_in_changes_between_members_as_percent_of_their_mean_size": 20.0}, "LDA against r²SCAN+rVV10": {"on_each_member's_sign": {"agree": 2, "disagree": 0}, "on_each_pair's_order": {"agree": 1, "disagree": 0}, "mean_difference": -0.65, "mean_absolute_difference_as_percent_of_the_mean_size": 3.6, "mean_absolute_difference_in_changes_between_members_as_percent_of_their_mean_size": 20.0}}}]}